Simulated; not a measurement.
{"formula": "BaSr2F6", "space_group": "I4/mmm", "property": "spin–orbit splittings at the band edges", "method": {"name": "r²SCAN with spin–orbit coupling", "program": "dft", "known_error": "In our tests on 11 semiconductors with no atom heavier than tellurium, r²SCAN's split-off energies were typically 5% under the measured ones (in Carrier and Wei, arXiv:cond-mat/0403409), while its gaps are usually too narrow, and its spin splittings have had only one test against measurement (Sakano et al., arXiv:1205.3005)."}, "notes": ["The bands, and so the gap, were made self-consistent with spin–orbit coupling, with no atom moved.", "The crystal has an inversion, which with time reversal keeps every level twofold, so no band's spins are split.", "Coordinates of k are in the reciprocal axes of the conventional cell.", "The remaining notes are on the crystal's structure and ground state.", "The gap of a halide in r²SCAN is typically 25 to 35% too narrow, by our tests."], "structure": {"cell": {"a": 4.177, "c": 17.895}, "sites": [["Ba", "2a", 0, 0, 0], ["Sr", "4e", 0, 0, 0.3295], ["F", "4d", 0, 0.5, 0.25], ["F", "8g", 0, 0.5, 0.0904]], "relaxed_in": "r²SCAN", "starting_structure": "a calculated one from the Alexandria database"}, "values": {"r²SCAN_gap_without_the_coupling_eV": 7.26, "r²SCAN_gap_with_the_coupling_eV": 7.25, "valence_top_at": "near k = (0.29, 0.29, 0)", "conduction_bottom_at": "Γ", "valence_spin_splitting_meV": 0, "valence_spin_splitting_coefficient_α_eV_Å": 0, "conduction_spin_splitting_meV": 0, "conduction_spin_splitting_coefficient_α_eV_Å": 0}, "ground_state": {"method": "r²SCAN", "program": "dft", "energy_above_hull_meV_per_atom": 14, "magnetic_order": "none"}, "notes_on_the_results": {"notes": ["Without the coupling, neither edge is a threefold level that lies clear of the other bands, so no split-off energy is given."]}, "run_times": {"this_property": ["r²SCAN+SOC single point with band energies (9 atoms, 64 k-points, with a search for the band edges over many further k-points): 13 s on 16 vCPUs (AMD EPYC)."]}}